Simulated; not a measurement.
{"formula": "CuAu12Zn7", "space_group": "R-3", "property": "electric field gradients and quadrupole couplings", "method": {"name": "r²SCAN", "program": "dft", "known_error": "These runs use's own PAW data, which differ from the ground state's."}, "notes": ["The gradients are for atoms at rest. Vzz is the tensor's principal value of largest size. A coupling is the size of eQVzz/h, for the isotope's tabulated quadrupole moment Q (Stone, IAEA, INDC(NDS)-0833, 2021). A site's number counts its element's sites in the structure's order.", "Spin–orbit coupling is left out, which can move the gradients at and beside Au. In our tests it moved some heavy elements' by next to nothing, and Bi's in Bi₂Se₃ by over half."], "caution": "Some of these results are doubtful; see the notes after them.", "values": {"sites": {"Cu": {"Vzz_1e21_V_per_m2": 5.4, "asymmetry": 0.0, "isotope": "63Cu", "quadrupole_coupling_size_MHz": 28.7, "highest_NQR_line_MHz": 14.4}, "Au1": {"Vzz_1e21_V_per_m2": 10.6, "asymmetry": 0.34, "Vzz_axis": "at 45° to its shortest bond (to Zn)", "isotope": "197Au", "quadrupole_coupling_size_MHz": 141, "highest_NQR_line_MHz": 71.7}, "Au2": {"Vzz_1e21_V_per_m2": 15.4, "asymmetry": 0.29, "Vzz_axis": "at 62° to its shortest bond (to Cu)", "isotope": "197Au", "quadrupole_coupling_size_MHz": 203, "highest_NQR_line_MHz": 103}, "Zn1": {"Vzz_1e21_V_per_m2": 10.4, "asymmetry": 0.0, "isotope": "67Zn", "quadrupole_coupling_size_MHz": 30.5, "highest_NQR_line_MHz": 9.16}, "Zn2": {"Vzz_1e21_V_per_m2": 2.83, "asymmetry": 0.78, "isotope": "67Zn", "quadrupole_coupling_size_MHz": 8.35, "highest_NQR_line_MHz": 2.29}}}, "structure": {"cell": {"a": 11.969, "c": 8.089}, "sites": [["Cu", "3a", 0, 0, 0], ["Au", "18f", 0.0303, 0.2312, 0.5677], ["Au", "18f", 0.0617, 0.2341, 0.914], ["Zn", "3b", 0, 0, 0.5], ["Zn", "18f", 0.054, 0.2209, 0.2412]], "relaxed_in": "r²SCAN", "starting_structure": "a calculated one from the Alexandria database"}, "ground_state": {"method": "r²SCAN", "program": "dft", "energy_above_hull_meV_per_atom": 51, "magnetic_order": "none"}, "notes_on_the_results": {"notes": ["By Löwdin's projections in the DFT code, Au1's d orbitals hold 9.78 electrons, and dxy + dx²−y² − (dxz + dyz)/2 − dz² is −0.01, with z along the axis of Vzz; Au2's d orbitals hold 9.77 electrons, and dxy + dx²−y² − (dxz + dyz)/2 − dz² is −0.02, with z along the axis of Vzz. These counts move charge from anions to cations, so they compare only between sites with like neighbours, and to about 0.03 electron. A positive imbalance makes Vzz more positive, but uneven p orbitals, which aren't counted, often outweigh it.", "The gradient at Au1 and Au2 is less sure than the known error says. Those of linear gold(I) were 11 to 38% too small, and those of square-planar gold(III) up to 1.9 mm/s off, most of all where the measured one is near zero.", "At Cu, Zn1 and Zn2, a coarser mesh of k-points may change the gradient by up to a quarter, or by 0.04 × 10²¹ V/m² where it is small."]}, "run_times": {"this_property": ["r²SCAN single point with electric field gradients (20 atoms, 9×9×9 k-mesh): 54 s on 16 vCPUs (Intel Xeon).", "r²SCAN single point with electric field gradients on a coarser k-mesh as a check (20 atoms, 7×7×7 k-mesh): 2.1 min on 4 vCPUs (Intel Xeon).", "r²SCAN single point (20 atoms, 7×7×7 k-mesh): 78 s on 16 vCPUs (Intel Xeon).", "Together these used 44 vCPU-minutes."]}}